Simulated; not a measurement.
{"formula": "Cr2Ni9Zn", "space_group": "P4/mmm", "property": "magnetic moments under pressure", "method": {"name": "r²SCAN, from cells of slightly less and more volume with the shape and atoms relaxed, at 0 K", "program": "dft", "known_error": "In our tests of r²SCAN on three strongly magnetic metals, the net moment's fall with pressure was within 12% of the measured one in two of them, but three times too small in YFe₂, and in 29 crystals whose d ln m/d ln V was 1 or more, another meta-GGA found no magnetic order in half, and typically differed by a factor of two in the rest."}, "notes": ["The remaining notes are on the crystal's structure and ground state.", "r²SCAN puts the magnetic metals Cr, Fe and Co too low in energy beside many of their compounds, so one that has been made can seem unstable, most of all where that element is among its competing phases.", "r²SCAN can give a metal moments that are too large, or that the real one lacks, and can choose the wrong order."], "caution": "The crystal's structure or ground state is in some doubt; see the notes after the results.", "structure": {"cell": {"a": 3.521, "c": 10.616}, "sites": [["Cr", "2g", 0, 0, 0.3319], ["Ni", "1c", 0.5, 0.5, 0], ["Ni", "2e", 0, 0.5, 0.5], ["Ni", "2h", 0.5, 0.5, 0.3329], ["Ni", "4i", 0, 0.5, 0.1674], ["Zn", "1a", 0, 0, 0]], "relaxed_in": "r²SCAN", "starting_structure": "a calculated one from the Alexandria database"}, "values": {"log_moment_slope_with_log_volume": 2.15, "hydrostatic_bulk_modulus_GPa": 191}, "ground_state": {"method": "r²SCAN", "program": "dft", "energy_above_hull_meV_per_atom": 16, "magnetic_order": "ferrimagnetic", "kind_of_order_is_decided_in_this_method": false}, "notes_on_the_results": {"notes": ["With 2% less and more volume (steps of 0.02 in ln V), and the shape and atoms relaxed, in the same magnetic order, the pressure changes by +4.01 and −3.62 GPa, which is a bulk modulus of 191 GPa. Each 1% of volume changes a by 0.33% and c by 0.35%.", "The integral of the spin density's size, which is 0.73 μB per atom, changes by −4.32% when squeezed and by +4.28% when stretched, so d ln m/d ln V is 2.15. The net moment changes by −0.036 and +0.037 μB per formula unit.", "The remaining notes are on the crystal's structure and ground state.", "The magnetic order is undecided, since the lowest states are too close to rank with confidence."]}, "run_times": {"this_property": ["r²SCAN relaxation in a fixed cell, 7 runs (12 atoms, 726 k-points, spin-polarised): from 30 s (2 steps) to 70 s (3 steps) on 16 vCPUs (Intel Xeon), summing to 4.8 min."]}}